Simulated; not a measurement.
{"material": "amorphous SiO₂/largely crystalline HfO₂ with an oxide layer of 50% Mo and 50% Y", "family": "dipole layers between amorphous silica and largely crystalline hafnia", "design": {"dopant": "Y", "codopant": "Mo", "share": 50}, "added_cations_1e14_per_cm2": {"Mo": 3.63, "Y": 3.63}, "method": "Learned potentials made this structure. NEP89 quenched the two films, and PET-MAD relaxed them, and then, with every mass set to 25 u, melted the middle of the stack at 5000 K, held it at 3200 K for 4.5 ps, cooled it to 1400 K in 9 ps and then to 100 K, and relaxed it. r²SCAN at 500 eV (PAW, Γ point, dipole correction) then relaxed it for up to 12 steps, towards 0.12 eV/Å. Atoms tagged 0 stayed where the potentials put them, and those tagged 2 moved as one body. The undoped stacks' and crystalline oxides' values were calculated beforehand in the DFT code, with the same PAW files. A threshold shift is the vacuum step of a blank, which is the same stack with a layer of HfO₂, less this stack's.", "check_against_measurements": "This method missed its check: for six elements, differences between mean shifts were 0.32 V off, where 0.25 was allowed and predicting no change gives 0.44. That supports a large change's direction, and not its size. The other quantities are unchecked. No measured shift was compared for Mo. Measured with Y alone, in other stacks: −0.14 V for 0.1 nm of its oxide, and −0.22 V for 0.7 nm (Zheng et al., IEEE Transactions on Electron Devices, 2022).", "limits": "There is no silicon channel, gate metal or fixed charge, and the layer was put at the interface by hand. The potentials have no explicit long-range electrostatics. PET-MAD's energies favour large dipoles more than r²SCAN's do, so it probably exaggerates differences between layers. The slab's free faces can set its gap. The melt's height is fixed by an assumed volume for each oxide, which the added thickness mostly repeats.", "note": "This is one small glass. Its step scatters from glass to glass by 0.6 to 1.2 V, depending on the layer, so only the mean of many is a prediction. A state's shares are as the DFT code divides it among the atoms, and another division would give other shares.", "zero_of_the_shifts": "The blank only adds HfO₂ to HfO₂, which should shift nothing, yet its vacuum step lies 0.26 ± 0.05 V from that of the stack with no layer, for an unknown cause. So the zero of these shifts is unsure by about that much, and those from the blank were mostly more negative than the measured ones. This layer's mean shift is negative from the blank and positive from the stack with no layer, so the calculation doesn't show which way it moves a threshold.", "threshold_shift_of_all_cells_V": {"mean": -0.226, "standard_error": 0.074, "cells": 128, "mean_from_the_stack_with_no_layer": 0.039}, "r2SCAN": {"vacuum_step_hafnia_less_silica_eV": 0.291, "slab_gap_eV": 1.476, "highest_filled_state_shares": {"O": 0.96, "Si": 0.0, "Hf": 0.04, "Mo": 0.0, "Y": 0.0}, "lowest_empty_state_shares": {"O": 0.4, "Si": 0.03, "Hf": 0.0, "Mo": 0.57, "Y": 0.0}, "threshold_shift_V": -1.918, "largest_force_left_eV_per_angstrom": 0.072, "dopants": {"Mo": {"effective_coordination_number": 4.41, "oxygen_bond_angstrom": 1.806, "share_of_its_oxygens_on_Si": 0.26, "share_of_its_oxygens_on_Hf": 0.47}, "Y": {"effective_coordination_number": 5.83, "oxygen_bond_angstrom": 2.285, "share_of_its_oxygens_on_Si": 0.19, "share_of_its_oxygens_on_Hf": 0.67}}, "Si_O_Si_bridges": 43, "oxygens_on_one_Si": 10, "O_O_bonds": 0}, "structure_from_the_learned_potentials": {"cell_angstrom": [10.5, 10.5, 30.0], "elements": "O O O Si O Si Si Si O O O O O O Si O Si Si O O O O O O Si O Si O O Si Si Si O Si O O O Si Si O O O O O O O O Si O O O Si O Si O O O O O O Si O Si O Si O Si O Si O Si O O O O O O O Hf O O O O O O Hf Hf Hf O Hf O Hf O O Hf O O O O O O O O O O Hf O O Hf O O O O Hf O Hf Hf O O O O Hf O Hf O O Hf O O O Hf Hf O O Hf Hf Hf Hf O Hf Hf O O Hf O Mo O O O Mo Mo Y O O Y O Y O O O Y O O Mo O O O O O O", "tags": "10100011111111100111100011000101010111110011101110101110000000100111000011211211212212221111122212121121122211221111222221211221111121222221222111111111111111111111111111", "positions_angstrom": [[5.846, 7.459, 11.367], [4.009, 0.845, 5.735], [3.559, 3.75, 12.886], [4.506, 9.771, 5.85], [3.148, 3.468, 6.202], [2.521, 4.906, 6.799], [3.258, 5.041, 9.776], [9.319, 2.949, 9.2], [5.471, 9.615, 12.778], [1.282, 2.622, 12.157], [9.732, 1.059, 11.743], [1.702, 7.921, 9.36], [1.984, 4.723, 10.757], [9.25, 7.324, 12.779], [4.494, 10.297, 13.896], [4.399, 2.02, 8.095], [7.486, 9.611, 6.042], [4.745, 2.358, 9.605], [3.433, 0.582, 12.887], [4.13, 1.223, 10.552], [7.772, 9.213, 11.707], [7.993, 0.663, 5.9], [10.472, 0.589, 6.285], [8.596, 8.468, 5.627], [6.168, 9.058, 11.43], [8.052, 7.011, 10.261], [9.773, 7.464, 6.183], [3.448, 8.718, 5.139], [9.188, 4.302, 8.312], [3.153, 0.232, 11.319], [3.411, 1.947, 6.798], [9.57, 8.134, 14.186], [0.634, 7.739, 5.294], [0.576, 1.649, 11.092], [2.069, 1.305, 7.456], [3.5, 9.192, 10.886], [1.932, 7.533, 11.988], [8.78, 7.987, 11.339], [2.143, 3.956, 12.215], [8.51, 3.385, 10.52], [2.666, 6.396, 6.091], [0.243, 10.16, 8.68], [10.037, 8.497, 10.488], [4.153, 3.763, 10.109], [1.281, 5.018, 13.234], [9.349, 5.873, 6.11], [5.945, 9.687, 9.91], [2.744, 7.807, 10.567], [3.676, 6.523, 10.314], [8.902, 1.745, 8.178], [6.306, 2.481, 9.913], [9.834, 4.478, 6.824], [6.427, 5.109, 9.865], [6.947, 3.782, 10.69], [0.28, 2.478, 9.738], [1.863, 9.152, 6.979], [10.144, 7.732, 7.76], [6.03, 9.548, 5.269], [9.42, 3.087, 6.019], [0.948, 4.583, 6.973], [9.185, 1.55, 6.578], [3.348, 5.159, 8.156], [6.456, 6.696, 10.045], [7.209, 9.273, 7.604], [2.166, 7.961, 5.865], [6.548, 3.957, 12.208], [0.23, 8.562, 9.04], [8.487, 0.724, 15.313], [1.078, 0.036, 7.34], [4.611, 9.432, 7.448], [5.838, 8.989, 8.402], [5.655, 7.423, 8.791], [3.128, 4.077, 21.258], [3.331, 6.567, 14.317], [1.585, 4.315, 24.809], [5.784, 7.403, 18.318], [5.175, 9.311, 19.838], [4.024, 0.806, 24.859], [2.504, 9.973, 16.427], [0.52, 4.302, 21.104], [1.62, 2.568, 22.852], [7.847, 10.322, 19.876], [1.584, 0.815, 24.805], [6.836, 7.809, 24.81], [2.794, 0.573, 20.732], [5.461, 4.309, 23.336], [0.213, 4.312, 23.333], [8.13, 6.058, 24.433], [8.669, 2.577, 20.169], [9.639, 0.926, 19.502], [10.355, 6.463, 18.832], [2.272, 5.653, 20.664], [8.216, 5.324, 19.949], [4.026, 4.308, 24.86], [5.461, 0.807, 23.336], [9.274, 0.811, 24.861], [3.555, 9.396, 14.84], [1.622, 9.56, 22.851], [8.489, 8.151, 18.57], [9.277, 4.31, 24.859], [9.678, 9.66, 13.639], [0.12, 7.9, 21.263], [9.593, 2.563, 23.043], [3.752, 10.133, 17.982], [0.726, 2.256, 19.098], [8.128, 9.558, 24.435], [9.598, 9.563, 23.046], [4.344, 2.558, 23.046], [4.434, 0.824, 19.515], [6.294, 4.729, 18.099], [6.871, 6.06, 22.85], [9.596, 6.06, 23.04], [4.118, 6.165, 19.741], [10.383, 1.554, 16.169], [8.986, 1.457, 17.641], [2.184, 3.259, 17.601], [8.126, 2.56, 24.436], [4.346, 9.557, 23.043], [6.872, 9.554, 22.852], [6.836, 4.312, 24.806], [1.586, 7.809, 24.803], [6.762, 2.563, 20.656], [1.622, 6.057, 22.847], [9.089, 7.084, 20.221], [3.316, 2.444, 19.072], [4.346, 6.058, 23.043], [0.21, 0.813, 23.336], [7.058, 7.599, 20.556], [5.535, 1.089, 21.208], [5.854, 4.268, 21.05], [1.402, 9.524, 20.759], [1.938, 2.532, 20.769], [9.278, 7.808, 24.856], [0.288, 0.833, 21.237], [0.213, 7.809, 23.331], [5.464, 7.807, 23.336], [2.877, 6.057, 24.432], [2.876, 2.559, 24.434], [4.026, 7.807, 24.86], [6.167, 5.88, 19.834], [2.878, 9.556, 24.434], [6.87, 2.558, 22.853], [6.833, 0.808, 24.806], [3.856, 8.012, 18.716], [1.626, 0.431, 10.885], [6.884, 9.023, 19.056], [2.314, 8.114, 17.32], [1.811, 4.752, 18.899], [0.488, 10.049, 16.287], [8.96, 0.907, 13.482], [1.848, 6.693, 13.582], [6.856, 1.269, 16.662], [6.062, 1.887, 18.766], [0.694, 7.642, 14.61], [10.002, 4.23, 19.068], [5.296, 0.878, 14.792], [5.388, 2.784, 13.458], [2.589, 8.0, 20.273], [6.218, 3.287, 15.578], [0.286, 3.466, 16.853], [10.392, 8.124, 17.317], [7.384, 1.473, 13.05], [6.571, 9.78, 17.494], [5.469, 4.656, 16.521], [2.045, 1.523, 16.442], [0.248, 9.707, 19.101], [5.689, 6.069, 15.648], [3.704, 4.282, 16.629], [10.136, 2.099, 14.169], [8.941, 7.851, 15.593]]}, "structure_after_r2SCAN": {"cell_angstrom": [10.5, 10.5, 30.0], "elements": "O O O Si O Si Si Si O O O O O O Si O Si Si O O O O O O Si O Si O O Si Si Si O Si O O O Si Si O O O O O O O O Si O O O Si O Si O O O O O O Si O Si O Si O Si O Si O Si O O O O O O O Hf O O O O O O Hf Hf Hf O Hf O Hf O O Hf O O O O O O O O O O Hf O O Hf O O O O Hf O Hf Hf O O O O Hf O Hf O O Hf O O O Hf Hf O O Hf Hf Hf Hf O Hf Hf O O Hf O Mo O O O Mo Mo Y O O Y O Y O O O Y O O Mo O O O O O O", "tags": "10100011111111100111100011000101010111110011101110101110000000100111000011211211212212221111122212121121122211221111222221211221111121222221222111111111111111111111111111", "positions_angstrom": [[5.773, 7.385, 11.354], [4.009, 0.845, 5.735], [3.373, 3.756, 12.866], [4.506, 9.771, 5.85], [3.148, 3.468, 6.202], [2.521, 4.906, 6.799], [3.192, 5.019, 9.779], [9.274, 2.954, 9.216], [5.264, 9.45, 12.798], [1.083, 2.616, 12.208], [9.535, 1.004, 11.692], [1.624, 7.885, 9.36], [1.881, 4.672, 10.703], [9.167, 7.255, 12.705], [4.257, 10.189, 13.87], [4.399, 2.02, 8.095], [7.486, 9.611, 6.042], [4.687, 2.348, 9.612], [3.378, 0.617, 12.809], [3.988, 1.205, 10.474], [7.64, 9.154, 11.737], [7.993, 0.663, 5.9], [10.472, 0.589, 6.285], [8.596, 8.468, 5.627], [6.035, 8.992, 11.451], [7.995, 7.001, 10.216], [9.773, 7.464, 6.183], [3.448, 8.718, 5.139], [9.188, 4.302, 8.312], [3.03, 0.225, 11.27], [3.411, 1.947, 6.798], [9.37, 8.084, 14.129], [0.634, 7.739, 5.294], [0.408, 1.613, 11.144], [2.069, 1.305, 7.456], [3.396, 9.188, 10.844], [1.829, 7.543, 11.974], [8.69, 7.974, 11.31], [1.956, 3.948, 12.199], [8.437, 3.4, 10.516], [2.666, 6.396, 6.091], [0.243, 10.16, 8.68], [9.929, 8.543, 10.466], [4.1, 3.753, 10.117], [1.071, 5.039, 13.145], [9.349, 5.873, 6.11], [5.87, 9.655, 9.926], [2.656, 7.787, 10.573], [3.588, 6.501, 10.325], [8.902, 1.745, 8.178], [6.24, 2.44, 9.946], [9.834, 4.478, 6.824], [6.373, 5.071, 9.876], [6.867, 3.746, 10.729], [0.213, 2.465, 9.777], [1.863, 9.152, 6.979], [10.144, 7.732, 7.76], [6.03, 9.548, 5.269], [9.42, 3.087, 6.019], [0.948, 4.583, 6.973], [9.185, 1.55, 6.578], [3.348, 5.159, 8.156], [6.41, 6.656, 10.035], [7.209, 9.273, 7.604], [2.166, 7.961, 5.865], [6.41, 3.895, 12.23], [0.179, 8.571, 9.05], [7.996, 0.619, 15.125], [1.078, 0.036, 7.34], [4.611, 9.432, 7.448], [5.838, 8.989, 8.402], [5.655, 7.423, 8.791], [2.433, 4.049, 21.159], [3.088, 6.546, 14.336], [0.868, 4.256, 24.705], [5.156, 7.294, 18.232], [4.555, 9.243, 19.721], [3.307, 0.747, 24.755], [1.975, 9.889, 16.281], [-0.159, 4.243, 20.977], [0.903, 2.51, 22.748], [7.223, 10.244, 19.757], [0.867, 0.756, 24.701], [6.12, 7.751, 24.706], [2.124, 0.507, 20.611], [4.744, 4.25, 23.232], [-0.504, 4.253, 23.229], [7.413, 5.999, 24.329], [8.001, 2.511, 20.019], [9.004, 0.869, 19.406], [9.787, 6.384, 18.832], [1.57, 5.624, 20.557], [7.549, 5.241, 19.812], [3.31, 4.249, 24.756], [4.744, 0.748, 23.233], [8.557, 0.752, 24.757], [3.151, 9.37, 14.705], [0.905, 9.501, 22.747], [7.874, 8.029, 18.481], [8.56, 4.251, 24.755], [9.465, 9.609, 13.595], [-0.557, 7.86, 21.166], [8.876, 2.504, 22.939], [3.135, 10.063, 17.868], [0.097, 2.194, 19.0], [7.411, 9.499, 24.331], [8.881, 9.504, 22.942], [3.628, 2.499, 22.942], [3.787, 0.752, 19.416], [5.585, 4.597, 18.08], [6.154, 6.002, 22.746], [8.879, 6.002, 22.936], [3.47, 6.14, 19.717], [9.892, 1.476, 16.075], [8.433, 1.361, 17.5], [1.621, 3.218, 17.505], [7.41, 2.501, 24.332], [3.629, 9.498, 22.939], [6.156, 9.496, 22.748], [6.119, 4.253, 24.702], [0.869, 7.75, 24.699], [6.105, 2.495, 20.57], [0.905, 5.998, 22.743], [8.434, 6.98, 20.155], [2.701, 2.399, 18.99], [3.63, 5.999, 22.939], [-0.507, 0.755, 23.232], [6.417, 7.534, 20.469], [4.853, 1.03, 21.102], [5.174, 4.175, 20.95], [0.741, 9.471, 20.672], [1.286, 2.488, 20.684], [8.561, 7.749, 24.752], [-0.4, 0.764, 21.134], [-0.504, 7.75, 23.227], [4.748, 7.748, 23.232], [2.16, 5.998, 24.328], [2.159, 2.5, 24.33], [3.309, 7.748, 24.756], [5.502, 5.81, 19.789], [2.161, 9.498, 24.33], [6.153, 2.499, 22.749], [6.116, 0.75, 24.702], [3.249, 7.941, 18.629], [1.483, 0.413, 10.937], [6.271, 8.928, 18.95], [1.76, 8.036, 17.184], [1.198, 4.684, 18.78], [-0.031, 9.967, 16.211], [8.592, 0.787, 13.374], [1.636, 6.701, 13.559], [6.361, 1.164, 16.642], [5.432, 1.78, 18.656], [0.489, 7.666, 14.566], [9.363, 4.152, 18.943], [5.047, 0.753, 14.773], [5.161, 2.659, 13.383], [1.904, 7.956, 20.127], [5.737, 3.187, 15.545], [-0.278, 3.38, 16.745], [9.873, 8.062, 17.332], [7.035, 1.304, 12.784], [5.992, 9.646, 17.354], [4.905, 4.547, 16.446], [1.525, 1.444, 16.348], [-0.393, 9.65, 18.995], [5.256, 5.966, 15.628], [3.123, 4.22, 16.46], [9.709, 2.025, 14.087], [8.649, 7.719, 15.467]]}, "run_times": ["melt and quench of 2 cells with the learned potential PET-MAD, 64 runs (170 atoms): 2,051 to 5,493 s each on 4 vCPUs (AMD EPYC, Intel Xeon).", "r²SCAN relaxation, 128 runs (170 atoms): 131 to 1,350 s each on 16 vCPUs (AMD EPYC, Intel Xeon).", "HSE06 single point, 4 runs (170 atoms): 487 to 845 s each on 16 vCPUs (AMD EPYC, Intel Xeon)."]}